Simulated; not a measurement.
{"material": "Si₀.₆₂₅Ge₀.₃₇₅/Si₀.₅Ge₀.₅ on Si₀.₅Ge₀.₅(001)", "family": "junctions of silicon, germanium and tin", "design": {"substrate": "Si0.5Ge0.5", "face": "001", "first": "Si0.625Ge0.375", "second": "Si0.5Ge0.5"}, "junction": "Si₀.₆₂₅Ge₀.₃₇₅/Si₀.₅Ge₀.₅ on Si₀.₅Ge₀.₅(001)", "substrate": "Si0.5Ge0.5", "face": "001", "method": "VASP. Each layer is strained to the substrate's lattice and relaxed in r²SCAN+rVV10. Its band edges are HSE06's, plus the shift that spin–orbit coupling gives the valence edge in r²SCAN. A superlattice of the two, relaxed in r²SCAN, lines them up. An alloy's conduction edge is the centre of its lowest unfolded valley. Its valence edge comes from the centre of its cell's three top levels, split again by the standard three-band formula, with its parents' calculated splitting under this strain and the cell's own strength of spin–orbit coupling.", "check_against_measurements": {"summary": "Against 19 measured junctions on (001), the barrier for holes missed by 0.10 eV on average, which passed narrowly. Most were measured by only one laboratory each, 17 have pure silicon as one side, and only three differ in tin, by up to 10%. The four barriers for electrons all join silicon to alloys with at most 35% germanium, so those in germanium-rich or tin alloys are unchecked, as are junctions of germanium with its tin alloys, the (110) face and the gaps.", "properties": {"barrier for holes": {"bar": "met", "least_change_taken_as_resolved": "0.2 eV"}, "barrier for electrons": {"bar": "missed, with only four measured junctions against the six needed, though those were 0.05 eV off on average", "least_change_taken_as_resolved": "0.2 eV"}}}, "limits": "The atoms are at rest and the interfaces abrupt. Each layer is taken as coherent and uniform, whether or not it could be grown so. This method's gaps are mostly too small, by up to about 0.3 eV in cubic III–V compounds, 0.5 in cubic II–VI ones and 0.9 in ZnO, so it can close a narrow gap that is really open. Against the centre of the top levels in cells of 256 atoms, in r²SCAN without spin–orbit coupling, an alloy's valence edge was mostly within 0.04 eV, but up to 0.12 too low in alloys of very unlike anions, whose highest, partly localised level lay up to 0.18 above it. The small cell also mixes the valleys, so the conduction edge can lie 0.3 eV above the cell's lowest level, and is then uncertain by about 0.1.", "definition": "A barrier is the step in energy that a carrier meets in passing from the first layer into the second, as the mean of the superlattice's two interfaces. For electrons it is the second layer's conduction edge less the first's, and for holes the first layer's valence edge less the second's.", "barriers_eV": {"HSE06": {"electrons": 0.126, "holes": -0.051}, "HSE06 with spin–orbit coupling": {"electrons": 0.126, "holes": -0.078}}, "alignment_as_calculated": "of type II, with electrons in the first layer and holes in the second, whose edges lie 0.84 eV apart, though its smaller barrier is near enough to zero for the method's error to change the type", "first_layer": {"material": "Si0.625Ge0.375", "cell": "one special quasirandom structure of 32 atoms", "unstrained_a_by_Vegards_law_A": 5.514, "mean_strain_in_plane_percent": 0.49, "strain_along_growth_axis_percent": -0.64, "mean_tensile_stress_in_plane_GPa": 1.1, "mean_bond_lengths_A": {"Ge–Ge": 2.44, "Si–Ge": 2.398, "Si–Si": 2.364}, "band_gap_eV": {"HSE06": 0.952, "HSE06 with spin–orbit coupling": 0.92}, "HSE06_valleys_above_conduction_edge_eV": {"Δ": [0.13, 0.13, 0.0], "X": [0.25, 0.22, 0.14], "L": [0.64, 0.65, 0.64, 0.64], "Γ": [1.84]}, "splitting_of_top_two_valence_bands_from_its_parents_under_this_strain_eV": 0.047, "small_cells_own_highest_level_above_the_valence_edge_eV": 0.002, "structure_before_relaxing": {"cell_A": [[7.836, 0.0, 0.0], [0.0, 7.836, 0.0], [0.0, 0.0, 10.977]], "symbols": ["Si", "Si", "Si", "Si", "Si", "Si", "Si", "Ge", "Si", "Si", "Si", "Si", "Si", "Si", "Ge", "Ge", "Ge", "Si", "Si", "Si", "Ge", "Si", "Ge", "Ge", "Ge", "Ge", "Ge", "Si", "Ge", "Ge", "Si", "Si"], "positions_A": [[0.0, 0.0, 0.686], [1.959, 0.0, 2.058], [1.959, 1.959, 3.43], [0.0, 1.959, 4.803], [0.0, 0.0, 6.175], [1.959, 0.0, 7.547], [1.959, 1.959, 8.919], [0.0, 1.959, 10.291], [0.0, 3.918, 0.686], [1.959, 3.918, 2.058], [1.959, 5.877, 3.43], [0.0, 5.877, 4.803], [0.0, 3.918, 6.175], [1.959, 3.918, 7.547], [1.959, 5.877, 8.919], [0.0, 5.877, 10.291], [3.918, 0.0, 0.686], [5.877, 0.0, 2.058], [5.877, 1.959, 3.43], [3.918, 1.959, 4.803], [3.918, 0.0, 6.175], [5.877, 0.0, 7.547], [5.877, 1.959, 8.919], [3.918, 1.959, 10.291], [3.918, 3.918, 0.686], [5.877, 3.918, 2.058], [5.877, 5.877, 3.43], [3.918, 5.877, 4.803], [3.918, 3.918, 6.175], [5.877, 3.918, 7.547], [5.877, 5.877, 8.919], [3.918, 5.877, 10.291]]}, "structure_after_relaxing": {"cell_A": [[7.836, 0.0, 0.0], [0.0, 7.836, 0.0], [0.0, 0.0, 10.958]], "symbols": ["Si", "Si", "Si", "Si", "Si", "Si", "Si", "Ge", "Si", "Si", "Si", "Si", "Si", "Si", "Ge", "Ge", "Ge", "Si", "Si", "Si", "Ge", "Si", "Ge", "Ge", "Ge", "Ge", "Ge", "Si", "Ge", "Ge", "Si", "Si"], "positions_A": [[0.008, 0.004, 0.737], [1.934, -0.007, 2.09], [1.948, 1.954, 3.423], [0.004, 1.95, 4.8], [0.008, -0.002, 6.161], [1.933, 0.024, 7.518], [1.942, 1.954, 8.856], [0.039, 1.952, 10.302], [0.029, 3.916, 0.711], [1.934, 3.925, 2.09], [1.944, 5.882, 3.43], [0.037, 5.883, 4.821], [0.028, 3.918, 6.134], [1.933, 3.894, 7.517], [1.969, 5.881, 8.877], [-0.018, 5.886, 10.308], [3.912, -0.022, 0.716], [5.903, 0.025, 2.071], [5.888, 1.934, 3.45], [3.914, 1.95, 4.747], [3.909, 0.003, 6.153], [5.902, -0.029, 7.513], [5.894, 1.933, 8.882], [3.881, 1.952, 10.243], [3.888, 3.942, 0.687], [5.903, 3.892, 2.07], [5.892, 5.903, 3.457], [3.882, 5.884, 4.768], [3.887, 3.913, 6.125], [5.903, 3.949, 7.512], [5.868, 5.903, 8.905], [3.935, 5.887, 10.251]]}}, "second_layer": {"material": "Si0.5Ge0.5", "cell": "one special quasirandom structure of 32 atoms", "unstrained_a_by_Vegards_law_A": 5.541, "mean_strain_in_plane_percent": 0.0, "strain_along_growth_axis_percent": -0.26, "mean_tensile_stress_in_plane_GPa": 0.2, "mean_bond_lengths_A": {"Ge–Ge": 2.439, "Si–Ge": 2.396, "Si–Si": 2.359}, "band_gap_eV": {"HSE06": 1.027, "HSE06 with spin–orbit coupling": 0.968}, "HSE06_valleys_above_conduction_edge_eV": {"Δ": [0.06, 0.06, 0.0], "X": [0.2, 0.2, 0.13], "L": [0.46, 0.46, 0.46, 0.46], "Γ": [1.49]}, "splitting_of_top_two_valence_bands_from_its_parents_under_this_strain_eV": 0.0, "small_cells_own_highest_level_above_the_valence_edge_eV": 0.003, "structure_before_relaxing": {"cell_A": [[7.836, 0.0, 0.0], [0.0, 7.836, 0.0], [0.0, 0.0, 11.082]], "symbols": ["Ge", "Si", "Ge", "Ge", "Ge", "Ge", "Si", "Ge", "Si", "Si", "Si", "Ge", "Si", "Ge", "Ge", "Ge", "Ge", "Si", "Si", "Si", "Ge", "Ge", "Ge", "Si", "Si", "Si", "Ge", "Si", "Si", "Ge", "Si", "Si"], "positions_A": [[0.0, 0.0, 0.693], [1.959, 0.0, 2.078], [1.959, 1.959, 3.463], [0.0, 1.959, 4.848], [0.0, 0.0, 6.234], [1.959, 0.0, 7.619], [1.959, 1.959, 9.004], [0.0, 1.959, 10.389], [0.0, 3.918, 0.693], [1.959, 3.918, 2.078], [1.959, 5.877, 3.463], [0.0, 5.877, 4.848], [0.0, 3.918, 6.234], [1.959, 3.918, 7.619], [1.959, 5.877, 9.004], [0.0, 5.877, 10.389], [3.918, 0.0, 0.693], [5.877, 0.0, 2.078], [5.877, 1.959, 3.463], [3.918, 1.959, 4.848], [3.918, 0.0, 6.234], [5.877, 0.0, 7.619], [5.877, 1.959, 9.004], [3.918, 1.959, 10.389], [3.918, 3.918, 0.693], [5.877, 3.918, 2.078], [5.877, 5.877, 3.463], [3.918, 5.877, 4.848], [3.918, 3.918, 6.234], [5.877, 3.918, 7.619], [5.877, 5.877, 9.004], [3.918, 5.877, 10.389]]}, "structure_after_relaxing": {"cell_A": [[7.836, 0.0, 0.0], [0.0, 7.836, 0.0], [0.0, 0.0, 11.053]], "symbols": ["Ge", "Si", "Ge", "Ge", "Ge", "Ge", "Si", "Ge", "Si", "Si", "Si", "Ge", "Si", "Ge", "Ge", "Ge", "Ge", "Si", "Si", "Si", "Ge", "Ge", "Ge", "Si", "Si", "Si", "Ge", "Si", "Si", "Ge", "Si", "Si"], "positions_A": [[0.0, -0.0, 0.748], [1.976, -0.028, 2.099], [1.989, 1.974, 3.428], [-0.031, 1.99, 4.814], [-0.0, 0.0, 6.221], [1.977, 0.031, 7.628], [1.989, 1.977, 9.006], [0.031, 1.989, 10.385], [0.0, 3.918, 0.743], [1.973, 3.946, 2.046], [1.99, 5.862, 3.428], [0.031, 5.846, 4.814], [-0.0, 3.918, 6.218], [1.974, 3.888, 7.569], [1.989, 5.86, 9.006], [-0.031, 5.847, 10.385], [3.918, 0.0, 0.689], [5.86, 0.028, 2.099], [5.847, 1.974, 3.428], [3.946, 1.989, 4.813], [3.918, -0.0, 6.162], [5.859, -0.031, 7.628], [5.848, 1.976, 9.006], [3.89, 1.989, 10.383], [3.918, 3.918, 0.689], [5.863, 3.89, 2.046], [5.847, 5.862, 3.428], [3.89, 5.847, 4.813], [3.918, 3.918, 6.164], [5.862, 3.948, 7.569], [5.847, 5.859, 9.006], [3.946, 5.847, 10.383]]}}, "superlattice_before_relaxing": {"cell_A": [[7.836, 0.0, 0.0], [0.0, 7.836, 0.0], [0.0, 0.0, 33.016]], "symbols": ["Si", "Si", "Si", "Si", "Si", "Si", "Si", "Ge", "Si", "Si", "Si", "Si", "Si", "Si", "Ge", "Ge", "Ge", "Si", "Si", "Si", "Ge", "Si", "Ge", "Ge", "Ge", "Ge", "Ge", "Si", "Ge", "Ge", "Si", "Si", "Si", "Si", "Si", "Si", "Si", "Si", "Si", "Si", "Ge", "Si", "Si", "Si", "Ge", "Ge", "Ge", "Si", "Ge", "Si", "Ge", "Ge", "Ge", "Ge", "Si", "Ge", "Si", "Si", "Si", "Ge", "Si", "Ge", "Ge", "Ge", "Ge", "Si", "Si", "Si", "Ge", "Ge", "Ge", "Si", "Si", "Si", "Ge", "Si", "Si", "Ge", "Si", "Si", "Ge", "Si", "Ge", "Ge", "Si", "Si", "Si", "Ge", "Ge", "Si", "Si", "Si", "Si", "Si", "Ge", "Si"], "positions_A": [[0.008, 0.004, 0.737], [1.934, 7.829, 2.09], [1.948, 1.954, 3.423], [0.004, 1.95, 4.8], [0.008, 7.834, 6.161], [1.933, 0.024, 7.518], [1.942, 1.954, 8.856], [0.039, 1.952, 10.302], [0.029, 3.916, 0.711], [1.934, 3.925, 2.09], [1.944, 5.882, 3.43], [0.037, 5.883, 4.821], [0.028, 3.918, 6.134], [1.933, 3.894, 7.517], [1.969, 5.881, 8.877], [7.818, 5.886, 10.308], [3.912, 7.814, 0.716], [5.903, 0.025, 2.071], [5.888, 1.934, 3.45], [3.914, 1.95, 4.747], [3.909, 0.003, 6.153], [5.902, 7.807, 7.513], [5.894, 1.933, 8.882], [3.881, 1.952, 10.243], [3.888, 3.942, 0.687], [5.903, 3.892, 2.07], [5.892, 5.903, 3.457], [3.882, 5.884, 4.768], [3.887, 3.913, 6.125], [5.903, 3.949, 7.512], [5.868, 5.903, 8.905], [3.935, 5.887, 10.251], [0.008, 0.004, 11.695], [1.934, 7.829, 13.048], [1.948, 1.954, 14.381], [0.004, 1.95, 15.758], [0.029, 3.916, 11.668], [1.934, 3.925, 13.047], [1.944, 5.882, 14.387], [0.037, 5.883, 15.779], [3.912, 7.814, 11.674], [5.903, 0.025, 13.029], [5.888, 1.934, 14.408], [3.914, 1.95, 15.705], [3.888, 3.942, 11.645], [5.903, 3.892, 13.028], [5.892, 5.903, 14.415], [3.882, 5.884, 15.726], [0.0, 7.836, 17.185], [1.976, 7.808, 18.536], [1.989, 1.974, 19.864], [7.806, 1.99, 21.251], [7.836, 0.0, 22.657], [1.977, 0.031, 24.065], [1.989, 1.977, 25.443], [0.031, 1.989, 26.821], [0.0, 3.918, 17.179], [1.973, 3.946, 18.483], [1.99, 5.862, 19.865], [0.031, 5.846, 21.251], [0.0, 3.918, 22.654], [1.974, 3.888, 24.006], [1.989, 5.86, 25.443], [7.805, 5.847, 26.821], [3.918, 0.0, 17.126], [5.86, 0.028, 18.536], [5.847, 1.974, 19.865], [3.946, 1.989, 21.25], [3.918, 0.0, 22.598], [5.859, 7.806, 24.065], [5.848, 1.976, 25.443], [3.89, 1.989, 26.819], [3.918, 3.918, 17.126], [5.863, 3.89, 18.483], [5.847, 5.862, 19.864], [3.89, 5.847, 21.25], [3.918, 3.918, 22.601], [5.862, 3.948, 24.006], [5.847, 5.859, 25.443], [3.946, 5.847, 26.819], [0.0, 7.836, 28.238], [1.976, 7.808, 29.589], [1.989, 1.974, 30.917], [7.806, 1.99, 32.304], [0.0, 3.918, 28.232], [1.973, 3.946, 29.535], [1.99, 5.862, 30.917], [0.031, 5.846, 32.304], [3.918, 0.0, 28.178], [5.86, 0.028, 29.589], [5.847, 1.974, 30.917], [3.946, 1.989, 32.303], [3.918, 3.918, 28.179], [5.863, 3.89, 29.535], [5.847, 5.862, 30.917], [3.89, 5.847, 32.303]]}, "superlattice_after_relaxing": {"cell_A": [[7.836, 0.0, 0.0], [0.0, 7.836, 0.0], [0.0, 0.0, 33.016]], "symbols": ["Si", "Si", "Si", "Si", "Si", "Si", "Si", "Ge", "Si", "Si", "Si", "Si", "Si", "Si", "Ge", "Ge", "Ge", "Si", "Si", "Si", "Ge", "Si", "Ge", "Ge", "Ge", "Ge", "Ge", "Si", "Ge", "Ge", "Si", "Si", "Si", "Si", "Si", "Si", "Si", "Si", "Si", "Si", "Ge", "Si", "Si", "Si", "Ge", "Ge", "Ge", "Si", "Ge", "Si", "Ge", "Ge", "Ge", "Ge", "Si", "Ge", "Si", "Si", "Si", "Ge", "Si", "Ge", "Ge", "Ge", "Ge", "Si", "Si", "Si", "Ge", "Ge", "Ge", "Si", "Si", "Si", "Ge", "Si", "Si", "Ge", "Si", "Si", "Ge", "Si", "Ge", "Ge", "Si", "Si", "Si", "Ge", "Ge", "Si", "Si", "Si", "Si", "Si", "Ge", "Si"], "positions_A": [[0.003, 0.006, 0.712], [1.934, 7.846, 2.066], [1.945, 1.95, 3.426], [0.001, 1.949, 4.797], [0.007, 7.832, 6.155], [1.931, 0.024, 7.515], [1.941, 1.953, 8.857], [0.041, 1.95, 10.312], [0.031, 3.913, 0.702], [1.935, 3.909, 2.082], [1.946, 5.885, 3.403], [0.041, 5.885, 4.807], [0.029, 3.92, 6.126], [1.932, 3.894, 7.514], [1.969, 5.883, 8.88], [7.817, 5.889, 10.318], [3.915, 7.842, 0.683], [5.902, 0.019, 2.056], [5.89, 1.932, 3.435], [3.917, 1.947, 4.74], [3.909, 0.002, 6.15], [5.903, 7.805, 7.511], [5.895, 1.931, 8.885], [3.879, 1.949, 10.248], [3.886, 3.913, 0.673], [5.903, 3.898, 2.061], [5.888, 5.905, 3.453], [3.877, 5.886, 4.759], [3.886, 3.913, 6.117], [5.903, 3.951, 7.51], [5.868, 5.905, 8.909], [3.935, 5.889, 10.256], [0.01, 0.004, 11.719], [1.938, 7.825, 13.08], [1.955, 1.968, 14.392], [0.012, 1.978, 15.758], [0.029, 3.917, 11.678], [1.937, 3.93, 13.054], [1.949, 5.869, 14.423], [0.022, 5.858, 15.793], [3.908, 7.813, 11.688], [5.899, 0.028, 13.05], [5.881, 1.94, 14.431], [3.906, 1.979, 15.741], [3.888, 3.943, 11.646], [5.9, 3.888, 13.034], [5.888, 5.897, 14.423], [3.896, 5.857, 15.765], [0.011, 7.843, 17.153], [1.969, 7.82, 18.533], [1.986, 1.977, 19.864], [7.799, 1.991, 21.244], [7.835, -0.001, 22.653], [1.979, 0.031, 24.063], [1.992, 1.979, 25.446], [0.031, 1.994, 26.827], [0.004, 3.91, 17.128], [1.968, 3.933, 18.461], [1.986, 5.858, 19.841], [0.033, 5.845, 21.24], [-0.001, 3.919, 22.648], [1.976, 3.887, 24.0], [1.991, 5.858, 25.445], [7.803, 5.843, 26.825], [3.907, 0.005, 17.125], [5.867, 0.024, 18.512], [5.85, 1.975, 19.839], [3.952, 1.99, 21.234], [3.92, -0.001, 22.587], [5.858, 7.804, 24.064], [5.846, 1.979, 25.445], [3.891, 1.993, 26.83], [3.914, 3.913, 17.104], [5.868, 3.894, 18.452], [5.852, 5.861, 19.846], [3.89, 5.846, 21.228], [3.92, 3.919, 22.588], [5.861, 3.951, 24.001], [5.845, 5.857, 25.445], [3.948, 5.843, 26.829], [-0.003, 7.835, 28.236], [1.973, 7.804, 29.583], [1.985, 1.959, 30.916], [7.821, 1.96, 32.333], [-0.0, 3.919, 28.247], [1.971, 3.951, 29.559], [1.984, 5.876, 30.938], [0.029, 5.877, 32.344], [3.922, -0.001, 28.185], [5.864, 0.03, 29.599], [5.853, 1.967, 30.945], [3.932, 1.96, 32.304], [3.919, 3.919, 28.201], [5.866, 3.889, 29.562], [5.852, 5.87, 30.938], [3.892, 5.877, 32.315]]}, "run_times": ["r²SCAN+rVV10 relaxation of a strained layer in VASP, 2 runs (32 atoms): 747 to 937 s each on 16 vCPUs (AMD EPYC).", "r²SCAN and HSE06 levels of a strained layer in VASP, 2 runs (32 atoms): 923 to 1,279 s each on 16 vCPUs (AMD EPYC).", "r²SCAN levels of a strained layer, without and with spin–orbit coupling, in VASP, 2 runs (32 atoms): 512 to 814 s each on 16 vCPUs (AMD EPYC).", "r²SCAN relaxation of the superlattice in VASP (96 atoms): 728 s on 60 vCPUs (AMD EPYC)."]}